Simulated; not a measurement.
{"material": "amorphous SiO₂/largely crystalline HfO₂ with an oxide layer of 50% Ga and 50% Y", "family": "dipole layers between amorphous silica and largely crystalline hafnia", "design": {"dopant": "Ga", "codopant": "Y", "share": 50}, "added_cations_1e14_per_cm2": {"Ga": 3.63, "Y": 3.63}, "method": "Learned potentials made this structure. NEP89 quenched the two films, and PET-MAD relaxed them, and then, with every mass set to 25 u, melted the middle of the stack at 5000 K, held it at 3200 K for 4.5 ps, cooled it to 1400 K in 9 ps and then to 100 K, and relaxed it. r²SCAN at 500 eV (PAW, Γ point, dipole correction) then relaxed it for up to 12 steps, towards 0.12 eV/Å. Atoms tagged 0 stayed where the potentials put them, and those tagged 2 moved as one body. The undoped stacks' and crystalline oxides' values were calculated beforehand in the DFT code, with the same PAW files. A threshold shift is the vacuum step of a blank, which is the same stack with a layer of HfO₂, less this stack's.", "check_against_measurements": "This method missed its check: for six elements, differences between mean shifts were 0.32 V off, where 0.25 was allowed and predicting no change gives 0.44. That supports a large change's direction, and not its size. The other quantities are unchecked. No measured shift was compared for Ga. Measured with Y alone, in other stacks: −0.14 V for 0.1 nm of its oxide, and −0.22 V for 0.7 nm (Zheng et al., IEEE Transactions on Electron Devices, 2022).", "limits": "There is no silicon channel, gate metal or fixed charge, and the layer was put at the interface by hand. The potentials have no explicit long-range electrostatics. PET-MAD's energies favour large dipoles more than r²SCAN's do, so it probably exaggerates differences between layers. The slab's free faces can set its gap. The melt's height is fixed by an assumed volume for each oxide, which the added thickness mostly repeats.", "note": "This is one small glass. Its step scatters from glass to glass by 0.6 to 1.2 V, depending on the layer, so only the mean of many is a prediction. A state's shares are as the DFT code divides it among the atoms, and another division would give other shares.", "zero_of_the_shifts": "The blank only adds HfO₂ to HfO₂, which should shift nothing, yet its vacuum step lies 0.26 ± 0.05 V from that of the stack with no layer, for an unknown cause. So the zero of these shifts is unsure by about that much, and those from the blank were mostly more negative than the measured ones. This layer's mean shift is negative from the blank and positive from the stack with no layer, so the calculation doesn't show which way it moves a threshold.", "threshold_shift_of_all_cells_V": {"mean": -0.249, "standard_error": 0.071, "cells": 126, "mean_from_the_stack_with_no_layer": 0.009}, "r2SCAN": {"vacuum_step_hafnia_less_silica_eV": -0.693, "slab_gap_eV": 3.982, "highest_filled_state_shares": {"O": 0.94, "Si": 0.0, "Hf": 0.06, "Ga": 0.0, "Y": 0.0}, "lowest_empty_state_shares": {"O": 0.6, "Si": 0.05, "Hf": 0.09, "Ga": 0.16, "Y": 0.11}, "threshold_shift_V": -1.129, "largest_force_left_eV_per_angstrom": 0.193, "dopants": {"Ga": {"effective_coordination_number": 4.11, "oxygen_bond_angstrom": 1.874, "share_of_its_oxygens_on_Si": 0.18, "share_of_its_oxygens_on_Hf": 0.76}, "Y": {"effective_coordination_number": 4.97, "oxygen_bond_angstrom": 2.25, "share_of_its_oxygens_on_Si": 0.33, "share_of_its_oxygens_on_Hf": 0.53}}, "Si_O_Si_bridges": 46, "oxygens_on_one_Si": 5, "O_O_bonds": 0}, "structure_from_the_learned_potentials": {"cell_angstrom": [10.5, 10.5, 29.0], "elements": "O O Si O O O O O O Si Si Si Si O O Si O Si O O O Si Si O O Si O O Si O O O O Si O Si Si O O Si O O O O O O O O Si O O O Si O O O O Si Si Si Si O Si Si O O O O O Si O O Hf O O Hf O Hf Hf O O O Hf Hf O O Hf O Hf O Hf O O O Hf O Hf O O O O O Hf O O O O O O O O O O O O O O O O Hf O O Hf Hf O O O Hf O O Hf Hf O O O Hf O O Hf Hf O Hf Hf Hf Ga O Ga O O Ga O O O O O Y O O O Y O Ga Y Y", "tags": "11001001010010001110111011101010100111100110100101100101011000010011101021212121212121112222221211111221222211121111211111121122221122221221212211111111111111111111", "positions_angstrom": [[0.253, 3.238, 12.964], [4.434, 8.334, 9.942], [0.344, 5.976, 6.222], [9.718, 9.804, 5.411], [4.342, 2.193, 10.367], [4.152, 6.838, 7.909], [7.251, 0.693, 5.295], [9.616, 4.791, 11.072], [0.529, 8.757, 7.529], [6.794, 10.223, 11.41], [0.458, 9.596, 8.902], [3.5, 6.407, 6.482], [5.634, 5.407, 11.61], [6.832, 5.11, 6.772], [0.654, 3.058, 7.954], [5.507, 4.121, 6.641], [6.845, 10.315, 9.795], [9.464, 8.866, 11.246], [7.998, 5.711, 9.147], [6.113, 8.684, 7.915], [1.92, 2.525, 10.09], [5.208, 3.412, 9.713], [8.525, 5.904, 10.665], [4.323, 5.068, 6.025], [0.372, 9.178, 12.027], [1.861, 9.443, 11.404], [5.736, 3.999, 12.519], [5.189, 3.599, 8.149], [0.603, 2.114, 9.27], [5.562, 2.706, 5.769], [7.163, 5.871, 11.528], [8.28, 10.356, 7.498], [6.492, 1.176, 12.031], [6.818, 10.139, 8.182], [4.544, 0.043, 5.379], [2.95, 1.975, 11.199], [6.758, 1.761, 15.225], [5.641, 9.233, 11.991], [9.599, 9.409, 9.735], [5.759, 1.071, 5.932], [3.595, 9.379, 7.529], [4.815, 6.696, 12.148], [6.704, 3.111, 10.296], [9.48, 6.137, 7.152], [3.025, 2.622, 12.65], [8.721, 3.647, 7.502], [3.735, 7.748, 5.52], [1.706, 9.118, 9.828], [0.486, 8.895, 5.895], [9.947, 2.288, 10.437], [9.214, 7.295, 11.081], [1.92, 6.02, 6.7], [4.563, 8.34, 8.333], [8.25, 3.034, 12.41], [1.916, 9.595, 5.45], [4.823, 4.891, 10.31], [0.292, 7.362, 5.326], [4.492, 8.183, 11.548], [6.759, 2.761, 11.898], [8.717, 0.44, 6.027], [3.476, 9.358, 5.901], [0.119, 4.393, 5.743], [10.071, 3.192, 6.738], [9.708, 3.305, 11.726], [9.642, 1.796, 6.025], [0.574, 0.648, 8.525], [6.877, 6.851, 16.289], [2.383, 0.468, 11.598], [7.059, 3.302, 15.985], [8.234, 5.179, 7.639], [8.23, 9.642, 11.957], [5.866, 0.78, 7.528], [6.643, 5.885, 22.178], [1.526, 6.363, 13.807], [4.894, 6.999, 21.887], [9.187, 3.124, 15.896], [6.642, 4.512, 23.65], [5.143, 4.259, 19.537], [1.396, 3.222, 23.278], [10.31, 7.969, 16.157], [3.145, 4.512, 23.649], [6.59, 0.372, 20.0], [8.395, 8.472, 23.274], [3.053, 1.473, 17.961], [1.397, 9.727, 21.692], [3.242, 8.32, 19.605], [8.438, 4.164, 19.569], [10.094, 2.952, 20.032], [3.143, 5.885, 22.176], [3.144, 9.762, 23.65], [10.144, 0.639, 22.174], [10.144, 4.515, 23.651], [3.144, 2.072, 23.705], [6.644, 7.321, 23.703], [1.569, 9.54, 19.637], [1.396, 4.476, 21.694], [10.041, 6.76, 17.709], [10.082, 5.582, 20.043], [0.072, 1.692, 16.134], [4.135, 2.959, 18.527], [5.45, 5.406, 17.874], [8.392, 4.477, 21.696], [8.395, 3.221, 23.278], [2.061, 3.649, 14.985], [10.144, 2.073, 23.702], [3.143, 7.321, 23.701], [4.894, 1.75, 21.888], [10.144, 7.324, 23.702], [0.872, 10.054, 14.644], [9.847, 4.827, 15.281], [3.304, 1.312, 15.844], [8.393, 9.726, 21.69], [8.853, 0.215, 17.843], [1.122, 5.483, 17.948], [8.327, 1.504, 14.836], [3.152, 0.444, 19.992], [8.394, 7.001, 21.887], [3.049, 5.464, 19.882], [6.746, 5.687, 20.09], [8.21, 9.769, 19.572], [8.661, 8.063, 18.507], [10.16, 0.144, 20.055], [10.304, 1.571, 18.471], [6.644, 0.636, 22.178], [5.576, 2.122, 14.248], [0.845, 7.858, 18.872], [10.144, 9.765, 23.644], [1.395, 8.472, 23.274], [4.894, 9.723, 21.693], [1.396, 1.753, 21.887], [6.902, 6.976, 18.505], [1.167, 4.331, 19.597], [4.895, 4.474, 21.692], [6.645, 2.071, 23.704], [6.645, 9.762, 23.649], [4.895, 8.469, 23.277], [8.363, 5.501, 17.946], [8.394, 1.752, 21.887], [3.144, 0.636, 22.178], [4.802, 7.276, 16.163], [1.394, 7.001, 21.886], [4.952, 9.509, 19.513], [10.143, 5.887, 22.178], [4.895, 3.22, 23.276], [2.508, 6.828, 18.61], [1.503, 2.739, 18.4], [0.847, 4.779, 14.211], [4.988, 5.431, 15.182], [2.998, 8.533, 12.117], [6.461, 5.028, 16.317], [6.383, 0.389, 15.977], [6.645, 8.403, 19.94], [4.163, 8.869, 15.133], [5.33, 8.159, 17.879], [9.05, 3.063, 17.834], [1.578, 1.593, 14.354], [2.925, 7.12, 16.828], [1.351, 0.162, 17.998], [6.748, 3.166, 19.564], [1.733, 8.049, 15.024], [4.45, 0.01, 17.821], [4.61, 10.455, 15.958], [4.101, 3.665, 14.29], [9.542, 10.134, 15.82]]}, "structure_after_r2SCAN": {"cell_angstrom": [10.5, 10.5, 29.0], "elements": "O O Si O O O O O O Si Si Si Si O O Si O Si O O O Si Si O O Si O O Si O O O O Si O Si Si O O Si O O O O O O O O Si O O O Si O O O O Si Si Si Si O Si Si O O O O O Si O O Hf O O Hf O Hf Hf O O O Hf Hf O O Hf O Hf O Hf O O O Hf O Hf O O O O O Hf O O O O O O O O O O O O O O O O Hf O O Hf Hf O O O Hf O O Hf Hf O O O Hf O O Hf Hf O Hf Hf Hf Ga O Ga O O Ga O O O O O Y O O O Y O Ga Y Y", "tags": "11001001010010001110111011101010100111100110100101100101011000010011101021212121212121112222221211111221222211121111211111121122221122221221212211111111111111111111", "positions_angstrom": [[0.249, 3.244, 12.96], [4.381, 8.364, 9.93], [0.344, 5.976, 6.222], [9.718, 9.804, 5.411], [4.298, 2.081, 10.202], [4.152, 6.838, 7.909], [7.251, 0.693, 5.295], [9.525, 4.762, 11.09], [0.529, 8.757, 7.529], [6.798, 10.148, 11.379], [0.458, 9.596, 8.902], [3.5, 6.407, 6.482], [5.525, 5.394, 11.558], [6.832, 5.11, 6.772], [0.654, 3.058, 7.954], [5.507, 4.121, 6.641], [6.888, 10.226, 9.774], [9.444, 8.816, 11.224], [7.984, 5.709, 9.133], [6.113, 8.684, 7.915], [1.879, 2.563, 10.126], [5.208, 3.362, 9.724], [8.446, 5.88, 10.674], [4.323, 5.068, 6.025], [0.339, 9.138, 12.021], [1.822, 9.459, 11.425], [5.616, 4.081, 12.524], [5.189, 3.599, 8.149], [0.586, 2.119, 9.28], [5.562, 2.706, 5.769], [7.044, 5.915, 11.459], [8.28, 10.356, 7.498], [6.429, 1.085, 11.896], [6.818, 10.139, 8.182], [4.544, 0.043, 5.379], [2.976, 1.959, 11.136], [7.25, 1.721, 14.923], [5.67, 9.135, 11.968], [9.598, 9.352, 9.713], [5.759, 1.071, 5.932], [3.595, 9.379, 7.529], [4.692, 6.676, 12.093], [6.624, 3.109, 10.466], [9.48, 6.137, 7.152], [3.225, 2.564, 12.59], [8.721, 3.647, 7.502], [3.735, 7.748, 5.52], [1.704, 9.144, 9.844], [0.486, 8.895, 5.895], [9.922, 2.273, 10.438], [9.183, 7.249, 11.091], [1.92, 6.02, 6.7], [4.563, 8.34, 8.333], [8.224, 2.987, 12.443], [1.916, 9.595, 5.45], [4.714, 4.832, 10.276], [0.292, 7.362, 5.326], [4.46, 8.173, 11.527], [6.646, 2.7, 12.142], [8.717, 0.44, 6.027], [3.476, 9.358, 5.901], [0.119, 4.393, 5.743], [10.071, 3.192, 6.738], [9.649, 3.279, 11.738], [9.642, 1.796, 6.025], [0.574, 0.648, 8.525], [7.267, 6.681, 16.034], [2.294, 0.507, 11.618], [7.512, 3.176, 15.781], [8.234, 5.179, 7.639], [8.232, 9.599, 11.948], [5.866, 0.78, 7.528], [7.044, 5.659, 21.945], [1.809, 6.254, 13.585], [5.295, 6.773, 21.654], [9.647, 3.031, 15.742], [7.043, 4.286, 23.417], [5.549, 4.07, 19.318], [1.797, 2.996, 23.045], [10.735, 7.826, 15.909], [3.546, 4.287, 23.416], [6.996, 0.148, 19.744], [8.796, 8.246, 23.04], [3.448, 1.28, 17.788], [1.798, 9.501, 21.458], [3.648, 8.121, 19.338], [8.822, 3.962, 19.356], [10.484, 2.747, 19.817], [3.544, 5.659, 21.942], [3.545, 9.536, 23.417], [10.545, 0.413, 21.941], [10.545, 4.289, 23.417], [3.545, 1.846, 23.471], [7.045, 7.096, 23.47], [1.949, 9.303, 19.386], [1.797, 4.25, 21.461], [10.418, 6.498, 17.363], [10.473, 5.37, 19.805], [0.462, 1.535, 15.991], [4.533, 2.777, 18.293], [5.863, 5.216, 17.661], [8.793, 4.251, 21.462], [8.796, 2.995, 23.044], [2.219, 3.551, 14.877], [10.545, 1.848, 23.469], [3.544, 7.095, 23.467], [5.295, 1.524, 21.654], [10.545, 7.098, 23.468], [1.3, 9.932, 14.462], [10.236, 4.888, 15.412], [3.735, 1.316, 15.556], [8.794, 9.5, 21.457], [9.227, 0.023, 17.634], [1.539, 5.278, 17.714], [8.804, 1.377, 14.644], [3.557, 0.235, 19.73], [8.795, 6.775, 21.653], [3.444, 5.271, 19.658], [7.148, 5.489, 19.863], [8.615, 9.532, 19.34], [9.064, 7.848, 18.217], [10.568, -0.083, 19.822], [10.699, 1.371, 18.269], [7.045, 0.41, 21.944], [6.199, 2.304, 13.852], [1.229, 7.644, 18.59], [10.544, 9.539, 23.41], [1.796, 8.246, 23.041], [5.295, 9.497, 21.46], [1.797, 1.527, 21.654], [7.308, 6.781, 18.271], [1.562, 4.143, 19.375], [5.296, 4.248, 21.459], [7.046, 1.846, 23.47], [7.046, 9.537, 23.416], [5.296, 8.243, 23.043], [8.731, 5.288, 17.723], [8.795, 1.526, 21.653], [3.545, 0.41, 21.945], [5.188, 7.152, 15.932], [1.795, 6.776, 21.652], [5.358, 9.321, 19.252], [10.544, 5.661, 21.945], [5.296, 2.995, 23.043], [2.886, 6.624, 18.359], [1.905, 2.532, 18.212], [1.069, 4.747, 14.101], [5.291, 5.255, 15.058], [2.994, 8.593, 12.144], [6.844, 4.88, 16.08], [6.664, 0.384, 15.554], [7.038, 8.188, 19.707], [4.526, 8.744, 14.896], [5.749, 7.995, 17.631], [9.422, 2.849, 17.634], [1.831, 1.485, 14.161], [3.32, 6.968, 16.58], [1.749, -0.048, 17.757], [7.132, 2.965, 19.368], [2.151, 7.938, 14.769], [4.837, -0.172, 17.524], [4.942, 10.356, 15.673], [4.288, 3.5, 14.353], [9.978, 9.941, 15.656]]}, "run_times": ["melt and quench of 2 cells with the learned potential PET-MAD, 64 runs (164 atoms): 1,965 to 5,488 s each on 4 vCPUs (AMD EPYC, Intel Xeon).", "r²SCAN relaxation, 127 runs (164 atoms): 103 to 983 s each on 16 vCPUs (AMD EPYC, Intel Xeon).", "HSE06 single point, 4 runs (164 atoms): 441 to 606 s each on 16 vCPUs (AMD EPYC)."]}